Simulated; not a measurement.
{"formula": "YMg2ZnSn2", "space_group": "Pmc2_1", "property": "Bader charges", "method": {"name": "r²SCAN, with Bader's analysis of the density", "program": "our DFT code", "known_error": "In our tests on over 100 crystals, our DFT code's and VASP's mean charges of an element differed by 0.01 e in the median, and by about 0.3 e at most, in perchlorates, where our DFT code's match a calculation with all the electrons."}, "notes": ["A Bader charge is not an oxidation state: in a salt it's usually smaller, and in an alloy it also counts how the atoms share the space.", "Our own script averages the atoms' charges, and gives any maximum of the density on a bond between two like atoms of a non-metal or metalloid to those atoms.", "Electrons between the atoms, as in an electride, count as an atom's unless the density has a maximum there.", "The values leave out spin–orbit coupling."], "structure": {"cell": {"a": 4.429, "b": 8.635, "c": 7.34}, "sites": [["Y", "2a", 0, 0.0515, 0], ["Mg", "2a", 0, 0.3341, 0.3768], ["Mg", "2b", 0.5, 0.4292, 0.0571], ["Zn", "2b", 0.5, 0.1812, 0.6689], ["Sn", "2a", 0, 0.349, 0.7701], ["Sn", "2b", 0.5, 0.1365, 0.2829]], "relaxed_in": "r²SCAN", "starting_structure": "a calculated one from the Alexandria database"}, "values": {"mean_charges_e": {"Y": 1.56, "Mg": 1.44, "Zn": -0.24, "Sn": -2.1}, "mean_basin_volumes_Å3": {"Y": 17.6, "Mg": 8.5, "Zn": 19.9, "Sn": 42.9}}, "ground_state": {"method": "r²SCAN", "program": "our DFT code", "energy_above_hull_meV_per_atom": 118, "magnetic_order": "none"}, "run_times": {"this_property": ["Our DFT code, r²SCAN single point with Bader charges (12 atoms, 320 k-points): 17 s on 16 vCPUs (AMD EPYC)."]}}